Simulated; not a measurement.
{"formula": "LaSeF", "space_group": "P6_3/mmc", "property": "point defect", "of": {"defect": "interstitial La"}, "method": {"name": "HSE06 supercell at one k-point, with the atoms held where r²SCAN left them after a search in PBEsol, and corrected for its size", "program": "VASP 6.6.1, with our DFT code for the band gap and the permittivities, and pydefect 0.10.1 for the correction", "known_error": "This sort of defect wasn't checked systematically, but donors' levels deeper than 0.1 eV were 0.3 eV from measured ones on average, and anion vacancies' 0.5 eV."}, "notes": ["Charges from +3 to −1 were calculated, in a supercell of 48 atoms whose images lie 11.0 Å apart. There, at one mean-value k-point, away from Γ, VASP relaxed 13 defect structures with PBEsol, and then, with r²SCAN, the best at each charge that the defect held. A relaxation stops, often at its first step in the second functional, once it is predicted to gain under 4 meV more in the first or 8 meV in the second, and that gain is counted. One that runs out of steps may have up to 50 meV left. The size correction (after Kumagai and Oba) uses a static permittivity of 18 to 21 by axis.", "VASP then ran HSE06 on five of the defect's structures and on the perfect cell, with the atoms held. Those are the states that were stable in r²SCAN or might become so, with any other spin that lay lowest in PBEsol but that neither of the two could hold, and the hybrid hasn't tested any other charge. The valence-band top is the perfect cell's highest level, moved by r²SCAN's step from its k-point to the true top, and the gap of 2.6 eV is HSE06's by our DFT code.", "Each charge's spin was chosen at a k-point that splits degenerate levels, and in PBEsol unless another came close there, so a higher one may be the true one. Only its likeliest places were calculated, so a lower one may have been missed. Only the nearest neighbours are listed, so longer bonds may be left out.", "The remaining notes are on the crystal's structure and ground state.", "The gap in r²SCAN is typically 20 to 30% too narrow, by our tests."], "caution": "Some of these results are doubtful; see the notes after them.", "values": {"host_band_gap_eV": 2.63, "stable_charges": null, "transition_levels": [{"charges": "+3/+1", "above_valence_band_eV": null, "below_conduction_band_eV": null}, {"charges": "+1/0", "above_valence_band_eV": null, "below_conduction_band_eV": null}]}, "structure": {"cell": {"a": 4.223, "c": 8.247}, "sites": [["La", "2c", "1/3", "2/3", 0.25], ["Se", "2a", 0, 0, 0], ["F", "2d", "1/3", "2/3", 0.75]], "relaxed_in": "r²SCAN", "starting_structure": "a calculated one from the Materials Project"}, "ground_state": {"method": "r²SCAN", "program": "our DFT code", "energy_above_hull_meV_per_atom": 0, "magnetic_order": "none"}, "notes_on_the_results": {"notes": ["The study in r²SCAN has these doubts. At a charge of +2 the electron settles on La, whose empty 4f levels r²SCAN puts too low, so that charge's energy and levels aren't settled. Whether a charge more negative than +2 is stable isn't known, since that turns on an energy that this method can't give. The hybrid ran only on its structures, so a level beside a charge of +2 isn't settled here either.", "As the Fermi level rises through the gap, the defect's charge seems to go from +3 to +1, then 0. (+3/+1) isn't settled: at a charge of +2, not every starting structure settled in the search for a distortion that traps its electron. Whatever that state's energy, the charges +3 and +1 cross 2.41 eV above the valence-band top and 0.21 eV below the conduction-band bottom. The charge of +1 may not be stable at all, since the state at a charge of +2 may lie lower. (+1/0) isn't settled: at a charge of 0, a further electron may well be held like the one before it, but this method can't show by how much. It isn't known whether the defect can turn negative.", "Counting from the valence-band top, the study from r²SCAN's energies, in the same gap, has (+3/+2) at 2.12 eV; (+2/+1) unsettled at 2.41 eV; (+1/0) not settled. That study's energy at a charge of +2 isn't plain r²SCAN's, whose self-interaction tends to spread a carrier. The trapped electron's energy is taken from its orbital, as calculated in the same structure without that carrier. Not all of that study's levels are settled.", "At a charge of +3, it has 4 F at 2.37 to 2.52 Å and 3 Se at 2.75 to 2.79 Å, and one La atom has moved 1.6 Å away from it. At a charge of +1, with two unpaired electrons and 78% of the atoms' spin on two La, it has 4 F at 2.46 to 2.74 Å, 1 La at 2.75 Å and 3 Se at 2.84 Å, and one La atom has moved 1.4 Å away from it.", "With self-interaction taken out, the study in r²SCAN traps an electron 0.51 eV from the conduction-band bottom, at a charge of +2. Methods can differ by half an eV or more on such a carrier, even on one structure.", "Where La has a partly filled d or f shell, its levels are less sure, since its structures and spins come from semilocal functionals, and a hybrid too can misplace such a shell. Much of the conduction-band bottom lies on La, whose 4f levels r²SCAN misplaces, so the defect's levels are less sure than usual. Not every starting structure settled in the search for a distortion that traps an electron at a charge of +3, so a lower state at a charge of +2 may have been missed.", "These further numbers aren't settled. A state at a charge of +2 isn't counted, since a carrier is bound less than in r²SCAN with its self-interaction taken out. If it is counted, then by HSE06's own states, at +3, +2, +1 and 0, the metastable (+3/+2) lies 0.15 eV below the conduction-band bottom, and (+1/0) lies 0.29 eV inside the conduction band. The energy of so spread an electron depends on the cell. At its one k-point, the perfect crystal's lowest empty level lies 0.67 eV above the conduction-band bottom, and the electron gains up to 0.13 eV by exchange with itself.", "HSE06 often makes so wide a gap too narrow, by a few tenths of an eV or, in the widest, by over 2 eV, so levels may lie further from one edge or both than is given, and one just inside the true gap may be missed.", "The remaining notes are on the crystal's structure and ground state.", "Only estimates put some other structures of this formula higher, so one may still be lower. They rest partly on a stored DFT result in our DFT code's r²SCAN+D4, shifted by a fit to the scale of our DFT code's r²SCAN, and partly on structures that a learned potential relaxed, and DFT didn't."]}, "run_times": {"this_property": ["Our DFT code, r²SCAN single point (6 atoms, 108 k-points): 6 s on 4 vCPUs (AMD EPYC).", "Our DFT code, HSE06 single point (6 atoms, 108 k-points): 20 s on 16 vCPUs (AMD EPYC).", "Our DFT code, r²SCAN single point with band energies (6 atoms, 196 k-points, bands at 4 k-points): 6 s on 4 vCPUs (AMD EPYC).", "Our DFT code, r²SCAN DFPT Γ-point phonons, permittivity and Born charges with their ground state (6 atoms, 196 k-points, further k-points of its own for the field's response): 24 s on 16 vCPUs (AMD EPYC).", "pydefect, finite-size charge corrections, 29 runs: 1 to 3 s each on 4 vCPUs, summing to 69 s.", "Its runs, timed or not, include those on the perfect crystal, and the semilocal search for the defect's structures."]}}